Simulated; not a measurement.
{"formula": "Pr2ZnMnO6", "space_group": "C2/m", "property": "magnetic ground state among collinear orders", "method": {"name": "r²SCAN+U (U = 1.7 eV on Mn)", "program": "our DFT code", "known_error": "On oxides and halides with a U in our tests, it told rightly whether a magnet has a net moment or is an antiferromagnet in 158 of 184, missed measured ordered moments by 0.3 μB on average, and gave an order to 10 of 11 that really have none. Its competing phases and elements may have used any of our builds. Put on one zero, their energies agreed within 0.13 meV per atom in nine of ten, but about one magnetic run in fifty ended in another state."}, "notes": ["The moments are spins alone, and a site's is that within a sphere whose radius is about 0.4 of its atom's shortest bond.", "Pr is calculated as trivalent, with its 4f electrons held in the core, so their moment and levels are left out. Its PAW file is pslibrary's, regenerated with an added f projector that was set by agreement with VASP.", "Pr's filled 4f level can really lie above the anions' bands, and narrow the gap greatly.", "In our tests on oxides, the gap in r²SCAN with a U missed measured ones by 0.5 eV on average, and was about as often too wide as too narrow."], "caution": "Some of these results are doubtful; see the notes after them.", "values": {"magnetic_order_without_4f_moments": "antiferromagnetic", "kind_of_order_is_decided_in_this_method": true, "net_moment_without_4f_moments_μB_per_formula_unit": 0.0, "site_moments_without_4f_moments_μB": {"Mn": [2.61, -2.61]}, "list_of_orders": [{"order": "the ground state's order (spins opposed in all of the Mn–Mn pairs at 5.42 Å, half at 5.46 Å, half at 5.51 Å and none at 5.54 Å)", "energy_meV_per_magnetic_atom": -2.8}, {"order": "spins opposed in all of the Mn–Mn pairs at 5.42 Å, half at 5.46 Å, half at 5.51 Å and all at 5.54 Å", "energy_meV_per_magnetic_atom": -2.3}, {"order": "spins opposed in none of the Mn–Mn pairs at 5.42 Å, none at 5.46 Å, all at 5.51 Å and all at 5.54 Å", "energy_meV_per_magnetic_atom": -1.5}, {"order": "parallel spins", "energy_meV_per_magnetic_atom": 0}]}, "structure": {"cell": {"a": 9.484, "b": 5.423, "c": 5.542, "beta": 125.13}, "sites": [["Pr", "4i", 0.2493, 0, 0.7403], ["Zn", "2a", 0, 0, 0], ["Mn", "2d", 0, 0.5, 0.5], ["O", "4i", 0.2615, 0, 0.1811], ["O", "8j", 0.0453, 0.2569, 0.307]], "relaxed_in": "r²SCAN+U (U = 1.7 eV on Mn)", "starting_structure": "a calculated one from the Open Quantum Materials Database"}, "ground_state": {"method": "r²SCAN+U", "program": "our DFT code", "energy_above_hull_meV_per_atom": 0}, "notes_on_the_results": {"notes": ["By their coarse meshes of k-points, the list's energies can be several meV off.", "Spins are opposed in all of the Mn–Mn pairs at 5.42 Å and in half at 5.46 Å. The spins form alternating (110) layers, 4.4 Å apart.", "This is the lowest state found from seven collinear starts. The list's distances and energies, per Mn, are from rougher runs with fewer k-points, on the structure relaxed from parallel spins. With the full k-points, and relaxed only where that promised a gain, this state lies 2.8 meV per Mn below parallel spins. Relaxing this order promised next to no gain, so its structure is the one to which the parallel start relaxed. The list leaves out further states, from +0.3 up."]}}